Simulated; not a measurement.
{"step": "Ti(C2H5)Cl3* → TiCl3* + C2H5*", "face": "Al₃Ti(110)", "about": "Part of a network of reactions for the thermal atomic layer deposition of Al3Ti on itself. The slab was cut from the crystal at rev-vdW-DF2's lattice (a = 3.833, c = 8.610 Å), and is 8.1 Å thick, with its lowest 57% of atoms held and Al outermost. In rev-vdW-DF2 it had the lowest surface energy of 23 endings of 9 low-index faces that aren't polar, each in its smallest cell, at chemical potentials midway between those of the film's equilibria with its two neighbouring solids. In rev-vdW-DF2's tests of this slab with Cl, CO and an adatom, a finer k-mesh than the energies' moved an energy of adsorption by up to 0.03 eV (1.9%), a wider cell (where the site was the same) by 0.007 eV (0.5%), and more held layers by 0.07 eV (4.5%), where the percentages are of those energies' mean size.", "method": "Plane-wave PAW DFT in our DFT code. rev-vdW-DF2 made the structures and vibrations, from starts that learned potentials proposed, and r²SCAN+rVV10, optB88-vdW and RPBE are single points on those structures. optB88-vdW is close kin to rev-vdW-DF2, so their agreement shows little, and RPBE has no dispersion, so it binds large fragments too weakly. A star marks what is adsorbed. Each fragment is alone in its cell on a clean face, where a film that grows is crowded and rough. Energies are electronic, with no zero-point energy unless they say so. The slab is Al66Ti18, with its lowest 48 atoms held, in a cell of 1.40 nm² by 25 Å, with a dipole correction. Its k-mesh is 2×2 shifted for structures and 3×3 shifted for energies, which are extrapolated from a Gaussian smearing of 0.2 eV. Each energy had a search for lower electronic states. rev-vdW-DF2's also tested for a magnet, and the other methods have spin only where it found one. Wavenumbers are with the slab held still, so by the reduced mass the stretch of a bond to one of its atoms is too low, by up to about half where that atom is much the lighter. Reactants and products are each at their lowest found, and apart, from runs that aren't among those timed here. Atoms count as bonded within 1.22 times the sum of their covalent radii plus 0.1 Å, and hollows of different stacking aren't told apart.", "search": "The learned potential PET-MAD began 18 scans and 40 guesses with the bonds half made, and refined the lowest, which it also tried at 24 other places. Another learned potential climbed from 32 copies of the lowest tops. DFT tried 1 of the lowest paths, and a lower one may exist. Moves between sites and conformers are taken to be faster than the step. One calculator jumped between all these structures, which is the likely cause of any warning on its trajectory's energy.", "known_errors": ["Against 15 barriers of small molecules on Ru, Rh, Ir and NiAl, derived from measurements (three are those of functionals that match molecular beams, one of them RPBE), the mean absolute error was 0.41 eV (46% of the mean size) in rev-vdW-DF2, 0.50 (55%) in r²SCAN+rVV10, 0.35 (39%) in optB88-vdW and 0.16 (18%) in RPBE. On average rev-vdW-DF2 put the 7 from the gas 0.56 eV (77%) too low, the 5 splittings on the surface 0.29 eV (31%) too low and the 3 recombinations 0.28 eV (22%) too high. In rev-vdW-DF2, 29 differences between them of over 0.2 eV (0.87 on average) were 58% off, and 86% had the right sign. So rev-vdW-DF2 missed our pass mark (0.2 eV and 25%, with differences under 50% off and 85% right in sign). RPBE met it. Trends between faces are barely tested. No measured case had a halogen, a precursor or a large ligand, or was on Mo or a silicide.", "In all 26 whole reactions that were checked against tabulated enthalpies (of metal halides, carbonyls and RuO₄), all four methods put the way from the gaseous precursor to the film too far uphill, by a mean 1.6 to 1.9 eV a molecule (47% to 57% of the mean size). Their spread doesn't show this error, and how it's shared among the steps is unknown.", "A random 162 steps were searched again on PET-MAD alone, about three times as hard and from another seed. In rev-vdW-DF2 its top was over 0.1 eV lower (about 14% of a typical barrier) in 24, and that much higher in 11. Only 10 of the lower ones were converged saddles that lead to the products, and those were at most 0.5 eV lower.", "As a test of the program alone, VASP made r²SCAN+rVV10 single points on the same structures for 1099 steps of smaller fragments without spin. Its barriers differed from our DFT code's by a mean 0.004 eV (0.6% of their mean size), and by at most 0.03."], "outcome": "The top is a saddle that was converged on DFT's forces, with a negative curvature along its mode. DFT relaxations from its two sides gave the structures before and after it. Those could stop at 0.05 eV/Å, so either may be a shelf and no true minimum.", "top_above_the_reactants_eV": {"rev-vdW-DF2": 0.67, "r²SCAN+rVV10": 0.6, "optB88-vdW": 0.68, "RPBE": 0.54, "range": "0.14 eV, 22% of their mean size (0.08 eV without RPBE)"}, "reaction_energy_eV": {"rev-vdW-DF2": 0.36, "r²SCAN+rVV10": 0.31, "optB88-vdW": 0.32, "RPBE": 0.04, "range": "0.32 eV, 124% of their mean size (0.05 eV without RPBE)", "signs": "agree"}, "rates": {"about": "By transition-state theory, at kT/h over the highest in free energy of the top and the two sides, with no tunnelling, diffusion or count of equivalent paths. Where two fragments meet, a constant is per site, and is to be multiplied by both coverages. The adsorbate's atoms vibrate harmonically on a rigid slab, with imaginary modes and those under 50 cm⁻¹ raised to that, which understates the entropy of what is loosely bound.", "°C": [200, 300, 400], "forward": {"rev-vdW-DF2_zero_point_change_to_the_top_eV": -0.06, "rev-vdW-DF2_prefactor_over_the_top_at_300_°C_per_s": "6.0e+13", "log10_rate_constant_per_s": {"rev-vdW-DF2": [7.2, 8.4, 9.3], "r²SCAN+rVV10": [8.0, 9.0, 9.8], "optB88-vdW": [7.1, 8.4, 9.2], "RPBE": [8.6, 9.5, 10.2], "range": [1.5, 1.1, 1.0], "range_without_RPBE": [0.9, 0.6, 0.6]}}, "backward": {"rev-vdW-DF2_zero_point_change_to_the_top_eV": -0.04, "rev-vdW-DF2_prefactor_over_the_top_at_300_°C_per_s": "1.9e+12", "log10_rate_constant_per_s": {"rev-vdW-DF2": [9.3, 9.8, 10.2], "r²SCAN+rVV10": [9.6, 10.1, 10.4], "optB88-vdW": [8.9, 9.5, 9.9], "RPBE": [7.2, 8.1, 8.8], "range": [2.4, 2.0, 1.6], "range_without_RPBE": [0.7, 0.6, 0.5]}}}, "in_rev-vdW-DF2": {"apart": {"Ti(C2H5)Cl3*": "Ti to 4 Al and 1 Ti; C to 1 Al; Cl to 1 Al (×3)", "TiCl3*": "Ti to 4 Al and 1 Ti; Cl to 1 Al (×3)", "C2H5*": "C to 1 Al"}, "along_the_path": {"before": {"eV_against_the_top_on_the_structures_mesh": -0.67, "parting_Ti1–C2_Å": 2.39, "bonded": "Ti to 4 Al and 1 Ti; C to 1 Al; Cl to 1 Al (×3)"}, "top": {"eV_against_the_top_on_the_structures_mesh": 0.0, "parting_Ti1–C2_Å": 3.73, "bonded": "Ti to 4 Al and 1 Ti; C to 2 Al; Cl to 1 Al (×3)"}, "after": {"eV_against_the_top_on_the_structures_mesh": -0.35, "parting_Ti1–C2_Å": 4.86, "bonded": "Ti to 4 Al and 1 Ti; C to 1 Al; Cl to 1 Al (×3)"}}, "at_the_top": {"bonds_to_the_slab_Å": {"Ti1–Ti(s)": [2.67], "Ti1–Al(s)": [2.83, 2.92, 2.95, 3.11], "C2–Al(s)": [2.24, 2.26], "Cl9–Al(s)": [2.43], "Cl10–Al(s)": [2.42], "Cl11–Al(s)": [2.54]}, "own_bonds_Å": {"C2–C5": 1.53, "Ti1–Cl9": 2.4, "Ti1–Cl10": 2.38, "Ti1–Cl11": 2.33}, "bader_charge_e": -1.88, "bader_charges_e": {"Ti1": 1.16, "C2": -0.83, "C5": 0.03, "Cl9": -0.76, "Cl10": -0.74, "Cl11": -0.72}, "work_function_eV": {"clean": 4.3, "with_it": 4.33}, "d_band_centre_of_the_bonded_atoms_when_clean_eV": 1.23, "moment_of_the_cell_μB": 0.25, "largest_move_of_a_slab_atom_Å": 0.11, "wavenumbers_cm-1": "87i 49 61 74 88 111 116 126 129 146 151 156 174 202 278 293 311 328 341 846 928 981 1143 1183 1334 1364 1429 1435 2826 2886 2924 2987 2992", "structure_Å": "Ti1 0.00 0.00 1.44; C2 -2.88 -2.33 1.84; H3 -2.10 -1.67 2.25; H4 -3.77 -1.71 2.11; C5 -2.89 -3.66 2.59; H6 -2.98 -3.51 3.67; H7 -3.73 -4.30 2.27; H8 -1.97 -4.23 2.40; Cl9 0.92 -1.96 2.48; Cl10 1.61 1.50 2.37; Cl11 -1.82 1.12 2.38; Ti(s) -0.14 -0.11 -1.22; Al(s) -1.59 -2.26 0.02; Al(s) 1.26 2.11 0.05; Al(s) 1.22 -2.32 0.09; Al(s) -1.54 2.04 0.03; Al(s) -4.22 -2.25 0.01"}}, "doubts": ["Some of these results are doubtful; see the notes after them."], "notes_on_the_results": {"doubts": ["TiCl3* has a moment in r²SCAN+rVV10 that differs from rev-vdW-DF2's by over 2 μB, so that energy may include the slab's own magnetism."]}, "run_times": ["a search for a fragment's poses with the learned potential PET-MAD (95 atoms): 741 s on 16 vCPUs (AMD EPYC).", "a search for a step's saddles with the learned potential PET-MAD (95 atoms): 1,326 s on 16 vCPUs (AMD EPYC).", "rev-vdW-DF2 search for a saddle and its ends in our DFT code, with the learned potential PET-MAD choosing the steps (95 atoms): 958 s on 16 vCPUs (AMD EPYC).", "rev-vdW-DF2 relaxation of a slab in our DFT code (84 atoms): 22 s on 16 vCPUs (AMD EPYC).", "rev-vdW-DF2 single point on a slab in our DFT code, with a search for lower electronic states, 3 runs (84 to 95 atoms): 16 to 316 s each on 16 vCPUs (AMD EPYC, Intel Xeon).", "r²SCAN+rVV10 single point on a slab in our DFT code, with a search for lower electronic states, 2 runs (84 to 95 atoms): 87 to 2,461 s each on 16 vCPUs (AMD EPYC, Intel Xeon).", "optB88-vdW single point on a slab in our DFT code, with a search for lower electronic states, 2 runs (84 to 95 atoms): 23 to 420 s each on 16 vCPUs (AMD EPYC).", "RPBE single point on a slab in our DFT code, with a search for lower electronic states, 2 runs (84 to 95 atoms): 21 to 169 s each on 16 vCPUs (AMD EPYC).", "searches for saddles and their ends with a learned potential, and not DFT (95 atoms): 40 s on one shared H100.", "rev-vdW-DF2 force constants of an adsorbate by finite differences in our DFT code, 2 runs (95 atoms): 789 to 1,905 s each on 16 vCPUs (AMD EPYC, Intel Xeon)."]}